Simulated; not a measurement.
{"material": "amorphous SiO₂/largely crystalline HfO₂ with an oxide layer of 50% Lu and 50% Mg", "family": "dipole layers between amorphous silica and largely crystalline hafnia", "design": {"dopant": "Mg", "codopant": "Lu", "share": 50}, "added_cations_1e14_per_cm2": {"Lu": 3.63, "Mg": 3.63}, "method": "Learned potentials made this structure. NEP89 quenched the two films, and PET-MAD relaxed them, and then, with every mass set to 25 u, melted the middle of the stack at 5000 K, held it at 3200 K for 4.5 ps, cooled it to 1400 K in 9 ps and then to 100 K, and relaxed it. r²SCAN at 500 eV (PAW, Γ point, dipole correction) then relaxed it for up to 12 steps, towards 0.12 eV/Å. Atoms tagged 0 stayed where the potentials put them, and those tagged 2 moved as one body. The undoped stacks' and crystalline oxides' values were calculated beforehand in the DFT code, with the same PAW files. A threshold shift is the vacuum step of a blank, which is the same stack with a layer of HfO₂, less this stack's.", "check_against_measurements": "This method missed its check: for six elements, differences between mean shifts were 0.32 V off, where 0.25 was allowed and predicting no change gives 0.44. That supports a large change's direction, and not its size. The other quantities are unchecked. No measured shift was compared for Lu.", "limits": "There is no silicon channel, gate metal or fixed charge, and the layer was put at the interface by hand. The potentials have no explicit long-range electrostatics. PET-MAD's energies favour large dipoles more than r²SCAN's do, so it probably exaggerates differences between layers. The slab's free faces can set its gap. The melt's height is fixed by an assumed volume for each oxide, which the added thickness mostly repeats.", "note": "This is one small glass. Its step scatters from glass to glass by 0.6 to 1.2 V, depending on the layer, so only the mean of many is a prediction. A state's shares are as the DFT code divides it among the atoms, and another division would give other shares.", "zero_of_the_shifts": "The blank only adds HfO₂ to HfO₂, which should shift nothing, yet its vacuum step lies 0.26 ± 0.05 V from that of the stack with no layer, for an unknown cause. So the zero of these shifts is unsure by about that much, and those from the blank were mostly more negative than the measured ones.", "threshold_shift_of_all_cells_V": {"mean": -0.289, "standard_error": 0.077, "cells": 128, "mean_from_the_stack_with_no_layer": -0.025}, "r2SCAN": {"vacuum_step_hafnia_less_silica_eV": -1.861, "slab_gap_eV": 3.612, "highest_filled_state_shares": {"O": 0.94, "Si": 0.04, "Hf": 0.0, "Mg": 0.02, "Lu": 0.0}, "lowest_empty_state_shares": {"O": 0.41, "Si": 0.0, "Hf": 0.58, "Mg": 0.0, "Lu": 0.01}, "threshold_shift_V": -0.063, "largest_force_left_eV_per_angstrom": 0.062, "dopants": {"Lu": {"effective_coordination_number": 5.19, "oxygen_bond_angstrom": 2.223, "share_of_its_oxygens_on_Si": 0.35, "share_of_its_oxygens_on_Hf": 0.7}, "Mg": {"effective_coordination_number": 4.14, "oxygen_bond_angstrom": 2.039, "share_of_its_oxygens_on_Si": 0.75, "share_of_its_oxygens_on_Hf": 0.44}}, "Si_O_Si_bridges": 39, "oxygens_on_one_Si": 18, "O_O_bonds": 0}, "structure_from_the_learned_potentials": {"cell_angstrom": [10.5, 10.5, 29.0], "elements": "O O O O O Si O Si O O O O Si O Si O Si O Si O O O O Si O Si Si Si O Si O O O Si O Si Si O Si Si O O Si O O Si O Si O O O O O O O Si Si O O O O Si O O O O O O Si O O Si O O O O Hf O Hf Hf Hf Hf O O O O O O O Hf O O O O O O Hf O Hf Hf O O O O O O Hf O O O O Hf O Hf O O O Hf O Hf O O O O Hf O O O O O Hf Hf Hf O O Hf Hf O O Hf O Hf Hf Hf O O O O O Mg O Lu O O Lu O Lu Lu Mg Mg O Mg", "tags": "111010001010100110011111111010010001111111010010001100111010000001000010112111222221212221211121221211112122112121212222221122122212111112112112111111111111111111", "positions_angstrom": [[3.716, 5.242, 14.407], [2.771, 7.862, 10.267], [5.685, 6.203, 15.719], [7.817, 4.798, 8.222], [10.002, 3.704, 12.706], [1.522, 1.25, 6.471], [5.402, 3.393, 7.965], [4.64, 0.647, 6.602], [6.121, 9.046, 14.698], [2.52, 8.545, 5.651], [4.022, 4.622, 9.962], [1.077, 5.396, 6.952], [4.552, 0.139, 9.675], [9.558, 6.74, 8.183], [8.636, 4.002, 7.066], [9.423, 0.892, 9.242], [4.083, 8.093, 11.235], [3.071, 0.876, 6.357], [10.462, 2.067, 8.824], [5.136, 9.086, 10.313], [0.792, 9.578, 13.43], [7.72, 6.91, 9.927], [4.72, 1.297, 10.764], [9.609, 3.564, 11.123], [0.336, 1.576, 14.103], [0.677, 0.546, 12.772], [4.526, 2.308, 15.237], [1.106, 8.886, 6.368], [8.314, 2.474, 11.096], [4.436, 5.568, 5.97], [0.708, 10.421, 5.908], [0.284, 2.835, 10.232], [4.964, 9.688, 5.968], [10.241, 6.297, 6.764], [1.336, 2.779, 5.865], [7.252, 9.925, 13.732], [4.36, 4.927, 11.483], [7.443, 0.018, 10.735], [2.329, 5.191, 13.504], [8.77, 0.859, 10.714], [6.503, 5.691, 13.554], [9.338, 4.939, 10.364], [2.011, 4.146, 6.498], [9.823, 0.481, 11.865], [1.316, 8.785, 7.995], [4.153, 4.334, 8.45], [1.399, 4.145, 14.418], [5.995, 3.208, 6.441], [0.04, 7.7, 5.986], [4.352, 5.691, 7.591], [1.9, 1.158, 12.025], [3.949, 8.932, 12.601], [7.597, 3.036, 6.335], [9.241, 5.176, 6.096], [2.984, 10.264, 9.455], [0.023, 3.201, 14.18], [5.387, 5.087, 14.579], [9.753, 3.099, 7.807], [5.242, 3.711, 12.035], [5.626, 4.54, 5.576], [3.855, 8.33, 7.89], [4.02, 8.399, 6.26], [4.667, 7.1, 5.524], [5.421, 1.825, 5.836], [1.115, 1.322, 8.016], [7.592, 8.558, 12.848], [2.792, 3.655, 7.851], [5.012, 0.698, 8.186], [2.661, 8.774, 8.912], [3.067, 4.83, 5.456], [2.845, 4.501, 12.13], [8.626, 5.834, 9.152], [6.485, 8.155, 19.041], [7.428, 7.544, 16.604], [2.227, 2.033, 23.543], [2.864, 2.876, 19.03], [5.978, 6.504, 17.777], [6.24, 0.534, 13.148], [7.476, 8.431, 23.116], [2.225, 5.844, 22.021], [0.476, 8.432, 23.118], [0.477, 3.18, 23.118], [7.477, 6.958, 21.728], [5.848, 0.227, 19.645], [0.476, 9.682, 21.534], [0.376, 9.228, 16.326], [0.477, 1.709, 21.728], [5.727, 7.286, 23.542], [0.477, 4.432, 21.535], [2.672, 8.56, 17.041], [9.224, 9.725, 23.489], [10.126, 6.354, 17.476], [2.215, 5.701, 19.868], [5.768, 5.641, 19.831], [9.225, 2.033, 23.542], [9.174, 3.123, 18.927], [3.977, 8.431, 23.119], [7.475, 1.708, 21.728], [0.85, 7.993, 14.56], [5.726, 5.844, 22.02], [8.439, 10.066, 17.467], [1.857, 0.718, 19.993], [9.533, 8.352, 19.116], [9.26, 0.41, 19.965], [2.226, 7.284, 23.544], [7.486, 5.027, 17.742], [5.725, 0.595, 22.017], [9.226, 7.284, 23.543], [5.14, 0.988, 15.963], [0.879, 4.068, 17.785], [3.974, 4.43, 21.537], [0.481, 10.0, 19.293], [7.476, 9.682, 21.532], [7.263, 7.274, 14.559], [3.974, 9.681, 21.535], [1.576, 6.572, 13.321], [2.224, 9.726, 23.492], [2.225, 0.596, 22.019], [0.476, 6.959, 21.729], [9.226, 0.596, 22.017], [5.726, 2.035, 23.543], [5.725, 4.476, 23.494], [3.49, 10.159, 18.081], [9.214, 5.671, 19.975], [7.476, 3.18, 23.118], [3.976, 1.708, 21.729], [5.676, 3.081, 19.15], [3.976, 6.957, 21.732], [7.474, 4.431, 21.535], [2.223, 4.475, 23.495], [7.478, 4.067, 19.45], [9.226, 5.845, 22.019], [7.652, 9.76, 19.309], [4.238, 5.162, 17.656], [1.919, 6.91, 16.056], [0.754, 2.605, 19.123], [4.027, 4.428, 19.462], [9.226, 4.474, 23.491], [1.583, 8.306, 18.852], [4.424, 10.126, 14.149], [5.726, 9.726, 23.491], [0.363, 6.558, 19.302], [9.26, 8.117, 17.005], [3.976, 3.18, 23.119], [5.594, 3.52, 14.935], [9.38, 7.43, 14.891], [9.645, 3.228, 15.537], [4.257, 7.685, 17.788], [2.971, 9.313, 15.215], [6.323, 1.943, 11.699], [3.905, 1.662, 13.865], [2.472, 4.778, 16.549], [3.438, 2.827, 16.314], [4.612, 6.556, 11.598], [9.715, 0.769, 16.051], [8.462, 10.455, 14.606], [4.521, 8.98, 19.501], [4.399, 1.548, 18.057], [7.216, 8.534, 10.786], [9.446, 4.42, 17.218], [0.438, 1.083, 17.897], [3.434, 2.243, 12.003]]}, "structure_after_r2SCAN": {"cell_angstrom": [10.5, 10.5, 29.0], "elements": "O O O O O Si O Si O O O O Si O Si O Si O Si O O O O Si O Si Si Si O Si O O O Si O Si Si O Si Si O O Si O O Si O Si O O O O O O O Si Si O O O O Si O O O O O O Si O O Si O O O O Hf O Hf Hf Hf Hf O O O O O O O Hf O O O O O O Hf O Hf Hf O O O O O O Hf O O O O Hf O Hf O O O Hf O Hf O O O O Hf O O O O O Hf Hf Hf O O Hf Hf O O Hf O Hf Hf Hf O O O O O Mg O Lu O O Lu O Lu Lu Mg Mg O Mg", "tags": "111010001010100110011111111010010001111111010010001100111010000001000010112111222221212221211121221211112122112121212222221122122212111112112112111111111111111111", "positions_angstrom": [[3.74, 5.286, 14.358], [2.768, 7.864, 10.264], [5.714, 6.241, 15.662], [7.817, 4.798, 8.222], [10.014, 3.722, 12.685], [1.522, 1.25, 6.471], [5.402, 3.393, 7.965], [4.64, 0.647, 6.602], [6.12, 9.085, 14.648], [2.52, 8.545, 5.651], [4.013, 4.615, 9.959], [1.077, 5.396, 6.952], [4.554, 0.138, 9.669], [9.558, 6.74, 8.183], [8.636, 4.002, 7.066], [9.42, 0.898, 9.231], [4.088, 8.103, 11.216], [3.071, 0.876, 6.357], [10.462, 2.067, 8.824], [5.14, 9.088, 10.29], [0.813, 9.58, 13.358], [7.706, 6.906, 9.911], [4.723, 1.302, 10.75], [9.617, 3.573, 11.104], [0.367, 1.587, 14.057], [0.689, 0.552, 12.719], [4.529, 2.348, 15.18], [1.106, 8.886, 6.368], [8.321, 2.492, 11.072], [4.436, 5.568, 5.97], [0.708, 10.421, 5.908], [0.293, 2.843, 10.223], [4.964, 9.688, 5.968], [10.241, 6.297, 6.764], [1.336, 2.779, 5.865], [7.26, 9.96, 13.692], [4.368, 4.943, 11.468], [7.43, 0.041, 10.713], [2.346, 5.208, 13.47], [8.762, 0.873, 10.698], [6.534, 5.714, 13.507], [9.351, 4.955, 10.361], [2.011, 4.146, 6.498], [9.815, 0.501, 11.848], [1.316, 8.785, 7.995], [4.153, 4.334, 8.45], [1.428, 4.154, 14.382], [5.995, 3.208, 6.441], [0.04, 7.7, 5.986], [4.352, 5.691, 7.591], [1.908, 1.168, 11.97], [3.966, 8.954, 12.571], [7.597, 3.036, 6.335], [9.241, 5.176, 6.096], [2.986, 10.264, 9.452], [0.058, 3.21, 14.14], [5.41, 5.12, 14.532], [9.753, 3.099, 7.807], [5.26, 3.738, 12.015], [5.626, 4.54, 5.576], [3.855, 8.33, 7.89], [4.02, 8.399, 6.26], [4.667, 7.1, 5.524], [5.421, 1.825, 5.836], [1.115, 1.322, 8.016], [7.591, 8.596, 12.802], [2.792, 3.655, 7.851], [5.012, 0.698, 8.186], [2.661, 8.774, 8.912], [3.067, 4.83, 5.456], [2.851, 4.503, 12.105], [8.626, 5.834, 9.152], [6.518, 8.216, 18.974], [7.431, 7.617, 16.529], [2.262, 2.1, 23.473], [2.873, 2.958, 18.934], [5.999, 6.564, 17.71], [6.264, 0.589, 13.128], [7.512, 8.498, 23.046], [2.26, 5.912, 21.95], [0.511, 8.499, 23.048], [0.512, 3.247, 23.048], [7.512, 7.025, 21.658], [5.873, 0.289, 19.586], [0.511, 9.749, 21.463], [0.402, 9.274, 16.262], [0.512, 1.776, 21.658], [5.762, 7.353, 23.472], [0.512, 4.499, 21.465], [2.69, 8.604, 16.984], [9.259, 9.792, 23.419], [10.109, 6.414, 17.393], [2.262, 5.771, 19.804], [5.794, 5.704, 19.762], [9.26, 2.1, 23.472], [9.172, 3.165, 18.876], [4.012, 8.498, 23.049], [7.51, 1.775, 21.658], [0.87, 8.014, 14.506], [5.76, 5.911, 21.95], [8.474, 10.124, 17.414], [1.889, 0.79, 19.925], [9.557, 8.406, 19.048], [9.296, 0.47, 19.902], [2.261, 7.351, 23.474], [7.494, 5.073, 17.677], [5.76, 0.662, 21.947], [9.261, 7.351, 23.473], [5.142, 1.041, 15.924], [0.864, 4.182, 17.797], [4.009, 4.497, 21.467], [0.514, 10.056, 19.234], [7.511, 9.748, 21.462], [7.287, 7.308, 14.495], [4.009, 9.748, 21.464], [1.579, 6.579, 13.278], [2.259, 9.793, 23.422], [2.26, 0.662, 21.948], [0.511, 7.026, 21.659], [9.261, 0.663, 21.947], [5.761, 2.102, 23.472], [5.76, 4.543, 23.424], [3.496, 10.21, 18.016], [9.243, 5.731, 19.904], [7.511, 3.247, 23.048], [4.011, 1.775, 21.659], [5.69, 3.134, 19.096], [4.011, 7.024, 21.662], [7.509, 4.498, 21.465], [2.258, 4.542, 23.425], [7.486, 4.119, 19.389], [9.261, 5.912, 21.949], [7.682, 9.818, 19.249], [4.264, 5.214, 17.587], [1.949, 6.937, 16.012], [0.761, 2.664, 19.085], [4.051, 4.497, 19.398], [9.26, 4.541, 23.421], [1.601, 8.358, 18.79], [4.434, 10.163, 14.103], [5.762, 9.793, 23.421], [0.382, 6.594, 19.202], [9.266, 8.177, 16.933], [4.011, 3.247, 23.049], [5.607, 3.557, 14.905], [9.405, 7.467, 14.831], [9.681, 3.253, 15.495], [4.278, 7.737, 17.731], [2.981, 9.349, 15.155], [6.323, 1.976, 11.669], [3.916, 1.698, 13.81], [2.478, 4.812, 16.521], [3.429, 2.872, 16.241], [4.614, 6.568, 11.581], [9.758, 0.802, 15.998], [8.478, 10.458, 14.576], [4.547, 9.044, 19.433], [4.4, 1.607, 18.004], [7.22, 8.548, 10.752], [9.444, 4.471, 17.163], [0.456, 1.157, 17.842], [3.431, 2.268, 11.943]]}, "run_times": ["melt and quench of 2 cells with the learned potential PET-MAD, 64 runs (162 atoms): 2,270 to 4,951 s each on 4 vCPUs (AMD EPYC, Intel Xeon).", "r²SCAN relaxation, 128 runs (162 atoms): 87 to 965 s each on 16 vCPUs (AMD EPYC, Intel Xeon).", "HSE06 single point, 4 runs (162 atoms): 624 to 1,263 s each on 16 vCPUs (AMD EPYC, Intel Xeon)."]}